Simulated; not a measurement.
{"formula": "NaSbSe2", "space_group": "C2/c", "property": "Bader charges", "method": {"name": "r²SCAN+rVV10, with Bader's analysis of the density", "program": "our DFT code", "known_error": "In our tests on over 100 crystals, our DFT code's and VASP's mean charges of an element differed by 0.01 e in the median, and by about 0.3 e at most, in perchlorates, where our DFT code's match a calculation with all the electrons."}, "notes": ["A Bader charge is not an oxidation state: in a salt it's usually smaller, and in an alloy it also counts how the atoms share the space.", "Our own script averages the atoms' charges, and gives any maximum of the density on a bond between two like atoms of a non-metal or metalloid to those atoms.", "The values leave out spin–orbit coupling.", "The remaining notes are on the crystal's structure and ground state.", "Without spin–orbit coupling, a narrow gap in r²SCAN+rVV10 of a compound of Sb, Te, Hg or Tl can be too wide as well as too narrow."], "caution": "The crystal's structure or ground state is in some doubt; see the notes after the results.", "values": {"mean_charges_e": {"Na": 0.85, "Sb": 0.99, "Se": -0.92}, "mean_basin_volumes_Å3": {"Na": 9.7, "Sb": 24.6, "Se": 35.7}}, "structure": {"cell": {"a": 8.36, "b": 8.52, "c": 7.147, "beta": 123.85}, "sites": [["Na", "4e", 0, 0.136, 0.25], ["Sb", "4e", 0, 0.6003, 0.25], ["Se", "8f", 0.2311, 0.4018, 0.2384]], "relaxed_in": "r²SCAN+rVV10", "starting_structure": "a calculated one from the Alexandria database"}, "ground_state": {"method": "r²SCAN+rVV10", "program": "our DFT code", "energy_above_hull_meV_per_atom": 0, "magnetic_order": "none"}, "notes_on_the_results": {"notes": ["The remaining notes are on the crystal's structure and ground state.", "Learned potentials relaxed some other structures of this formula and put them higher, and DFT didn't calculate them, so one may still be lower."]}, "run_times": {"this_property": ["Our DFT code, r²SCAN+rVV10 single point with Bader charges (8 atoms, 200 k-points): 32 s on 4 vCPUs (Intel Xeon)."]}}